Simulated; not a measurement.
{"film": "W", "face": "W(110)", "precursor": "WOF4", "co_reactants": ["SiH(CH3)3"], "about": "A calculated cycle of thermal atomic layer deposition (ALD), in growth on one face of the film itself, so it says nothing of nucleation on another material. Its values are calculated, and use a measurement only where they say so. The precursor and the process may never have been tried, and volatility wasn't calculated. * marks an adsorbed species, (g) a gas and (s) a solid. Formulas show which atoms are joined, and no multiple bonds.", "caveat": "In rev-vdW-DF2's tests of this slab with Cl, CO and an adatom, a finer k-mesh than the energies' moved an energy of adsorption by up to 0.04 eV (2.1%), a wider cell (where the site was the same) by 0.010 eV (0.5%), and more held layers by 0.02 eV (0.8%), where the percentages are of those energies' mean size.", "series": ["Thermal ALD on W(110) with SiH(CH3)3, in which the metal's precursor changes", "Thermal ALD on W(110) from WOF4, in which the co-reactant changes", "Thermal ALD from WOF4 and SiH(CH3)3, in which the film or its face changes"], "conditions": "WOF4 at 10 Pa for 2 s, then SiH(CH3)3 at 100 Pa for 10 s, each followed by 5 s in vacuum.", "method": {"slab": "The slab was cut from the crystal at rev-vdW-DF2's lattice (a = 3.172 Å), and is 6.7 Å thick, with its lowest 50% of atoms held.", "dft": "Plane-wave PAW DFT in our DFT code. Each adsorbed fragment and each step was calculated alone on a slab about 11 to 14 Å wide. Learned potentials proposed poses and paths, and rev-vdW-DF2 gave the structures and the adsorbates' harmonic vibrations. r²SCAN+rVV10, optB88-vdW and RPBE are single points on those. optB88-vdW is close kin to rev-vdW-DF2, so their agreement shows little. RPBE has no dispersion, and can leave a molecule unbound on those structures, which acts as a false barrier to its landing, so its kinetics means little for bulky precursors.", "network": "The steps were listed by rule: the loss of each ligand, the scissions of small fragments, chosen transfers of H and of ligands, and the ways to volatile products. A step outside that list may be faster. A metal complex or silane that any of our cycles doses is taken only in the pose in which it lands, even where a step makes it on the face. Some have a form that is lower by 0.2 to about 2 eV, so such a step can be far too slow. No step here joins C* to C2*, which can matter. ", "rates": "Harmonic transition-state theory, on the adsorbates' own modes less a saddle's lowest, with those under 50 cm⁻¹ raised to that, and ideal gases with their full entropy. There's no tunnelling, and equivalent paths count once. Diffusion and a molecule's landing in its adsorbed state are assumed to have no barrier. An atom joins or leaves a solid, with no barrier, as a bare adatom. On a flat face a lone one usually lies well above the solid, so the last ligand may leave more easily at a real step or island. A metal atom can also do so with one of the face's O, as at a kink, and in a further run with one halogen. Either can give etching, which may or may not be real. Where DFT's layers of a compound film's own elements, or of Al or Zn, gather into islands, atoms also pass straight between those and the solids, which can speed etching as well as growth, though a step's values are a lone adatom's. Other atoms first have to leave theirs.", "simulation": "Our own mean-field rate equations, with 15 sites a nm² and nothing fitted to measurements, ran from the clean face for up to 100 cycles. Residues can go on building up for thousands, so even a growth that isn't marked as still changing may later fall, or stop. By-products never return, one with a metal, Si or B but no C or H leaves no faster than its vapour pressure in that functional allows (where it isn't also a reactant, and the calculated solids and 100 Pa of O2 can make it up; RPBE's is often many powers of ten above the others', and can give false etching), and the face keeps its structure. In a cycle, residues stay on top and block the face, and a solid that their chemical potentials favour is only noted. The precursor was also run by itself, on the steps that all its cycles on this face share, and once more with its metal's carbides, nitrides, oxides and phosphides free to grow and one atomic layer of the film within reach. Any carbon of its own can also become graphite, with no barrier, in a third such run, and in no other. In those three its own O, and its N except on a nitride, are crowded as its other fragments are. No other solid has a surface of its own, so the model can miss the growth of an oxide that ends a real window. The cycles ended sooner only where they repeated exactly, or were very slow to integrate. Any others are marked as still changing if their deposit varied by over 5% plus 0.005 atoms a nm² in the last 30, unless they swing. A swing's mean can depend on the time steps. Si or B that nothing takes up stays adsorbed, so its dose limits itself by assumption. Bare foreign adatoms that are under 1e-20 a site name no solid, unless the face also holds islands of them, or bare carbon chains.", "crowding": "A fragment's binding weakens as in DFT's layers of it, or of one with the same two or more atoms other than H, and steeply beyond the densest, which a small cell can make too sharp for a large ligand. Any other, and NH3, is raised by the layer's spreading pressure times its van der Waals footprint, and if it's volatile by at most its binding. Any attraction in DFT's layers is left out, unless single atoms gather into islands. A gas with a calculated vapour pressure counts as volatile above 1e-4 Pa, a sharp switch that can itself start or stop the growth. Only this cycle's own layers lend their curves, so another cycle on this face may crowd the same fragment differently. A molecule that may lie on top of the layer takes almost no room, so one that evaporates slowly can pile up past a layer. A metal complex's saddle is raised as its reactants are, and any other by the mean of its two sides. There are no hydrogen bonds between unlike species, so NH3 and H2O are hindered too much. In 5678 of our rev-vdW-DF2 calculations of a fragment or a saddle in a layer of another, made after this rule was chosen, the mean rise was 0.52 eV, and 0.80 eV by this rule, whose mean error was 0.50 eV (77% of the rises' mean size). 40% of those layers were of O, CO, Cl or F, and 75% on pure metals. A full layer can jam, since a step's products need their whole size in it, which can give a false lack of growth. Growth can be very sensitive to those sizes: making one residue 7% smaller cut one cycle's a hundredfold, and giving fragments that differ only in H their own sizes, in place of one, moved some onsets by over 200 K, in several functionals alike. The model also assumes that H crowds only H, that bare metal atoms crowd only each other, that a co-reactant's own O, N, halogen, Si, B, Al or Zn species crowd only each other (but for O beside a halide or oxide precursor), and that all the rest crowd each other. In DFT's layers those groups do crowd each other. The assumption stands in for a real layer's defects and for reactions on top of it, so the groups' amounts can add up to more than a real face holds. One further run has a single group."}, "checks_against_measurements": ["This model missed our pass mark against published processes (70% of each outcome right, and temperatures within 50 K, better than guessing their median and 75% in order). So did an earlier version, whose cases guided its changes. It ran at its own doses, on flat faces, and is fitted to no case, but wasn't built blind to any. Growth counted, self-limited or not, at any temperature that the paper tried, unless one foreign solid stayed favoured. The figures are rev-vdW-DF2's. Its new cases are too few for a pass. Of 6 processes that grew the metal, it grew it in 3, but all of those are just old cases with one more dose. In 6 that grew an oxide or a nitride, it grew no metal, but nothing else either. For 7 precursors, its temperatures of decomposition were a mean 219 K from the published ones (42% of the absolute temperature; +162 K with its sign), or 120 K (23%; +40 K) if their carbon can become graphite, against 85 K for guessing their median. Many of the published ones are only upper bounds, and one is disputed. On the old cases, which are no test of the changes, it grew the metal in 19 of the 24 that did (RPBE in 4, and rev-vdW-DF2 in 2 if every adsorbate crowds every other), and wrongly in 3 of the 11 that didn't. It was off by 78 K (16%; +58 K) in 18 lowest reported temperatures of growth, against 47 K for guessing, and by 267 K (50%; +255 K) in 8 of decomposition, or 126 K (24%; +37 K) with graphite, against 86 K. Temperatures outside 50 to 650 °C count as those ends, and without graphite 9 of the 15 precursors didn't decompose below 650 °C. Most of the processes that grew the metal burn the ligands of Ru, Rh or Ir, and none confirms the model's growth from a chloride, or of a silicide or an aluminide.", "The model also missed our pass mark on published processes for Co, Cu, Ni, Pt, W and four nitrides, with no silicide or aluminide among them. They were listed beforehand, but the model was then changed after runs on closely related cycles, and a few weren't calculated. In rev-vdW-DF2 it grew the metal in 13 of 15 that did (7 if every adsorbate crowds every other, and 4 in RPBE), though two of those were only a Cu precursor's own decomposition. The count stayed at 13 until more of nitrogen's steps were added, which made it 14, but that came after these results had been seen, so the gain is no test. It grew the metal in just 2 of 12 more that had been set aside as poorer tests. It grew a conducting nitride in 2 of 10 that did, and only from 450 °C. Of 28 that gave an oxide, another nitride or nothing, it wrongly grew the conductor in 11 (4 with that crowding), and nothing in 14. With O₂ or O₃ as the only co-reactant, all 12 processes of Co, Cu, Ni and W really gave oxides, but it gave the metal in 7. It was off by a mean 122 K (23% of the absolute temperature; +89 K with its sign) in 11 lowest reported temperatures of growth, most of all on the nitrides, against 79 K for guessing their median. In 11 temperatures of decomposition, many only bounds and none on Cu or Ni, it was off by 264 K (51%; +264 K), or 135 K (26%; +84 K) with graphite, against 66 K. Those figures count as 650 °C the 2 that didn't grow below that, and the 7 that didn't decompose (1 with graphite).", "Against the tabulated enthalpies of 26 whole reactions of 12 precursors (halides, carbonyls and RuO₄), for each molecule of precursor, the mean absolute error was 1.57 eV (47% of the mean size) in rev-vdW-DF2, 1.59 (47%) in r²SCAN+rVV10, 1.94 (57%) in optB88-vdW and 1.76 (52%) in RPBE. Every one was too far uphill in every method, so the methods' spread doesn't show this error. VASP repeated three of them in all but RPBE, and was a further 0.05 to 0.36 eV uphill (2% to 13% of the error). In rev-vdW-DF2, 93 differences between them of over 0.3 eV (5.1 on average) were 15% off, and 95% had the right sign. So rev-vdW-DF2 missed our pass mark (0.5 eV and 15%). For 3 that burn two precursors' ligands, the mean absolute error was 5.53 eV (8.9% of the mean size) in rev-vdW-DF2, 4.46 (7.1%) in r²SCAN+rVV10, 5.67 (9.1%) in optB88-vdW and 4.88 (7.8%) in RPBE. So rev-vdW-DF2 missed our pass mark (the same).", "Against 15 barriers of small molecules on Ru, Rh, Ir and NiAl, derived from measurements (three are those of functionals that match molecular beams, one of them RPBE), the mean absolute error was 0.41 eV (46% of the mean size) in rev-vdW-DF2, 0.50 (55%) in r²SCAN+rVV10, 0.35 (39%) in optB88-vdW and 0.16 (18%) in RPBE. On average rev-vdW-DF2 put the 7 from the gas 0.56 eV (77%) too low, the 5 splittings on the surface 0.29 eV (31%) too low and the 3 recombinations 0.28 eV (22%) too high. In rev-vdW-DF2, 29 differences between them of over 0.2 eV (0.87 on average) were 58% off, and 86% had the right sign. So rev-vdW-DF2 missed our pass mark (0.2 eV and 25%, with differences under 50% off and 85% right in sign). RPBE met it. Trends between faces are barely tested. No measured case had a halogen, a precursor or a large ligand, or was on Mo or a silicide.", "Against 9 binding energies of H, O and small molecules on Ru, Rh and Ir, derived from measurements, the mean absolute error was 0.33 eV (29% of the mean size) in rev-vdW-DF2, 0.49 (43%) in r²SCAN+rVV10, 0.33 (29%) in optB88-vdW and 0.29 (25%) in RPBE. In rev-vdW-DF2, all of them were too strong. RPBE's error is mostly that of NH₃ and two alkanes, which it binds too weakly or not at all. In rev-vdW-DF2, 7 differences between them of over 0.2 eV (0.61 on average) were 25% off, and 100% had the right sign. So rev-vdW-DF2 missed our pass mark (0.2 eV and 25%, with differences under 50% off and 85% right in sign). Trends between faces are barely tested. No measured case had a halogen, a precursor or a large ligand, or was on Mo or a compound."], "this_network": {"fragments": 102, "steps": {"with a saddle": 173, "with no saddle on their lowest proposed path": 2, "with an estimated top": 7, "dropped, since a fragment of theirs falls apart by itself": 2}, "layers": 15}, "how_steps_are_given": "Each functional's list is the reaction energy and the barrier (electronic, in eV), and log10 of the rate constant per second at 200, 300 and 400 °C. All are for the bare face, and count from reactants that lie apart, so crowding changes them. A rate is the constant times each reactant's coverage, and a landing's is for one site at its dose's pressure. The bonds and the prefactor are rev-vdW-DF2's, and the prefactor goes with the electronic barrier at 300 °C. The lists of fastest steps rank only scissions, chosen transfers and desorption, and not additions or most other reverse steps, which may be faster.", "cycle": {"simulation": "rev-vdW-DF2's at 400 °C", "outcome": "no growth of W, with solid C favoured", "route": "A closed route for one unit of film, which doesn't run at any useful rate. It's pieced together from the commonest steps in any of that simulation's cycles, with a preference for taking up a co-reactant and for ordinary by-products.", "net": {"reaction": "WOF4(g) + 2 SiH(CH3)3(g) → W(s) + 2 SiF2(g) + CO(g) + 5 CH4(g)", "electronic energy, and free energy at 200, 300 and 400 °C with each gas at 1 bar, in eV": {"rev-vdW-DF2": [1.27, -2.06, -2.72, -3.37], "r²SCAN+rVV10": [1.98, -1.36, -2.02, -2.67], "optB88-vdW": [1.4, -1.93, -2.59, -3.24], "RPBE": [1.06, -2.27, -2.93, -3.58]}, "agreement": "The functionals agree on the sign at 300 °C, where they differ by up to 0.91 eV, or 35% of its mean size.", "by_other_methods": {"about": "Enthalpy at 298 K, partly from measurement. The gases and the solid's free atoms are in each method, in Gaussians, with rev-vdW-DF2's vibrations. The atoms condense by their elements' measured enthalpies of sublimation (CRC Handbook, 2000), and a compound forms from its elements in rev-vdW-DF2. It has no spin–orbit coupling, whose lowering of a heavy atom would put deposition further downhill. No rate or simulation uses it. Against the tabulated enthalpies of 12 reductions of gaseous halides and oxides by H₂, the mean absolute error was 0.46 eV (20% of the mean size) in ωB97M-V, 0.55 (23%) in ωB97M(2) and 0.35 (15%) in CCSD(T). So ωB97M-V missed our pass mark (0.5 eV and 15%). On the 26 reactions by which the slabs' methods were checked, the mean absolute error was 0.72 eV (21% of the mean size) in ωB97M-V, 0.85 (25%) in ωB97M(2) and 0.32 (9.4%) in CCSD(T). On the 3 that burn ligands, the mean absolute error was 1.68 eV (2.7% of the mean size) in ωB97M-V, 1.68 (2.7%) in ωB97M(2) and 0.32 (2.1%) in CCSD(T) (on the 1 that gave a value). No scored case had Rh or Ir.", "enthalpy_at_25_°C_eV": {"CCSD(T)": 0.46, "ωB97M-V": 0.12, "ωB97M(2)": 0.82}}}, "doses": [{"dose": "WOF4", "sum": "WOF4(g) + 2 Si* → W(s) + 2 SiF2(g) + O*", "steps": [{"step": "WOF4(g) → WOF4*", "rev-vdW-DF2": [-2.87, 0.0, 3.7, 3.6, 3.6], "r²SCAN+rVV10": [0.0, 3.7, 3.6, 3.6], "optB88-vdW": [-2.9, 0.0, 3.7, 3.6, 3.6], "RPBE": [-1.44, 0.0, 3.7, 3.6, 3.6]}, {"step": "WOF4* → WOF3* + F*", "rev-vdW-DF2": [-0.76, 0.15, 11.4, 11.7, 11.9], "r²SCAN+rVV10": [-0.8, 0.19, 11.0, 11.4, 11.6], "optB88-vdW": [-0.76, 0.14, 11.5, 11.7, 11.9], "RPBE": [-0.79, 0.07, 12.3, 12.4, 12.5], "bonds_at_the_saddle": "W–F 2.90 Å", "log10_prefactor": 13.0}, {"step": "WOF3* → WOF2* + F*", "rev-vdW-DF2": [0.15, 0.78, 4.7, 6.2, 7.2], "r²SCAN+rVV10": [0.18, 0.82, 4.3, 5.8, 6.9], "optB88-vdW": [0.15, 0.77, 4.8, 6.2, 7.2], "RPBE": [0.14, 0.76, 5.0, 6.4, 7.4], "bonds_at_the_saddle": "W–F 2.53 Å", "log10_prefactor": 13.0}, {"step": "WOF2* → WF2* + O*", "rev-vdW-DF2": [-0.64, 0.33, 9.1, 9.7, 10.2], "r²SCAN+rVV10": [-0.76, 0.27, 9.8, 10.3, 10.6], "optB88-vdW": [-0.6, 0.35, 8.9, 9.5, 10.0], "RPBE": [-0.41, 0.48, 7.5, 8.4, 9.0], "bonds_at_the_saddle": "W–O 2.62 Å", "log10_prefactor": 12.6}, {"step": "WF2* → WF* + F*", "rev-vdW-DF2": [0.23, 0.71, 5.9, 7.2, 8.1], "r²SCAN+rVV10": [0.23, 0.79, 5.0, 6.5, 7.5], "optB88-vdW": [0.23, 0.71, 5.9, 7.2, 8.2], "RPBE": [0.08, 0.51, 8.1, 9.0, 9.7], "bonds_at_the_saddle": "W–F 2.59 Å", "log10_prefactor": 13.5}, {"step": "WF* → W* + F*", "rev-vdW-DF2": [0.62, 0.96, 2.4, 4.1, 5.4], "r²SCAN+rVV10": [0.65, 1.06, 3.2, 4.6], "optB88-vdW": [0.61, 0.93, 2.6, 4.4, 5.6], "RPBE": [0.86, 1.13, 0.5, 2.6, 4.1], "bonds_at_the_saddle": "W–F 3.23 Å", "log10_prefactor": 12.5}, {"step": "Si* + F* → SiF*", "times": "2", "rev-vdW-DF2": [-0.31, 0.65, 5.7, 6.9, 7.8], "r²SCAN+rVV10": [-0.31, 0.81, 4.0, 5.5, 6.6], "optB88-vdW": [-0.3, 0.65, 5.7, 7.0, 7.8], "RPBE": [-0.52, 0.61, 6.2, 7.3, 8.1], "bonds_at_the_saddle": "F–Si 2.13 Å", "log10_prefactor": 12.7}, {"step": "SiF* + F* → SiF2*", "times": "2", "rev-vdW-DF2": [0.4, 0.58, 6.3, 7.4, 8.1], "r²SCAN+rVV10": [0.48, 0.68, 5.2, 6.5, 7.4], "optB88-vdW": [0.38, 0.57, 6.3, 7.4, 8.2], "RPBE": [0.37, 0.55, 6.6, 7.7, 8.4], "bonds_at_the_saddle": "Si–F 2.18 Å", "log10_prefactor": 12.5}, {"step": "SiF2* → SiF2(g)", "times": "2", "rev-vdW-DF2": [2.49, 2.49, -8.8, -4.4], "r²SCAN+rVV10": [3.06, 3.06, -14.8, -9.4, -5.5], "optB88-vdW": [2.41, 2.41, -8.0, -3.7, -0.7], "RPBE": [2.0, 2.0, -3.6, -0.1, 2.3], "log10_prefactor": 17.5}, {"step": "W* → W(s)", "reaction_energy_eV": {"r²SCAN+rVV10": -1.36, "optB88-vdW": -1.22, "RPBE": -1.2}}]}, {"dose": "SiH(CH3)3", "sum": "2 SiH(CH3)3(g) + O* → CO(g) + 5 CH4(g) + 2 Si*", "steps": [{"step": "SiH(CH3)3(g) → Si(CH3)3* + H*", "times": "2", "note": "No minimum was found for SiH(CH3)3*, whose pieces stand for it.", "rev-vdW-DF2": [-1.95, 0.0, 5.0, 4.9, 4.9], "r²SCAN+rVV10": [-2.4, 0.0, 5.0, 4.9, 4.9], "optB88-vdW": [-1.78, 0.0, 5.0, 4.9, 4.9], "RPBE": [-0.77, 0.0, 5.0, 4.9, 4.9]}, {"step": "Si(CH3)3* → Si(CH3)2* + CH3*", "times": "2", "rev-vdW-DF2": [-0.51, 0.48, 8.3, 9.2, 9.8], "r²SCAN+rVV10": [-0.62, 0.51, 7.9, 8.9, 9.5], "optB88-vdW": [-0.41, 0.5, 8.0, 8.9, 9.6], "RPBE": [-0.45, 0.51, 8.0, 8.9, 9.5], "bonds_at_the_saddle": "Si–C 2.34 Å", "log10_prefactor": 13.3}, {"step": "Si(CH3)2* → SiCH3* + CH3*", "times": "2", "rev-vdW-DF2": [-1.01, 0.16, 11.2, 11.5, 11.7], "r²SCAN+rVV10": [-1.18, 0.16, 11.1, 11.4, 11.6], "optB88-vdW": [-0.92, 0.16, 11.1, 11.4, 11.6], "RPBE": [-0.95, 0.15, 11.2, 11.5, 11.7], "bonds_at_the_saddle": "Si–C 2.33 Å", "log10_prefactor": 12.8}, {"step": "CH3* → CH2* + H*", "rev-vdW-DF2": [-0.43, 0.58, 8.4, 9.3, 10.0], "r²SCAN+rVV10": [-0.52, 0.62, 8.0, 8.9, 9.6], "optB88-vdW": [-0.39, 0.6, 8.1, 9.1, 9.7], "RPBE": [-0.39, 0.62, 8.0, 9.0, 9.7], "bonds_at_the_saddle": "C–H 1.69 Å", "log10_prefactor": 14.4}, {"step": "CH2* → CH* + H*", "rev-vdW-DF2": [-0.88, 0.18, 11.9, 12.1, 12.2], "r²SCAN+rVV10": [-1.08, 0.09, 12.8, 12.9, 12.9], "optB88-vdW": [-0.86, 0.22, 11.4, 11.7, 11.9], "RPBE": [-0.92, 0.15, 12.2, 12.3, 12.5], "bonds_at_the_saddle": "C–H 1.46 Å", "log10_prefactor": 13.7}, {"step": "CH* → C* + H*", "rev-vdW-DF2": [0.11, 1.28, 0.6, 2.8, 4.4], "r²SCAN+rVV10": [0.01, 1.27, 0.7, 2.9, 4.4], "optB88-vdW": [0.17, 1.33, 0.1, 2.3, 4.0], "RPBE": [0.25, 1.32, 0.2, 2.5, 4.1], "bonds_at_the_saddle": "C–H 1.58 Å", "log10_prefactor": 14.1}, {"step": "C* + O* → CO*", "rev-vdW-DF2": [1.85, 2.49, -13.0, -8.4, -5.2], "r²SCAN+rVV10": [2.06, 2.76, -15.9, -10.8, -7.2], "optB88-vdW": [1.81, 2.45, -12.6, -8.0, -4.9], "RPBE": [1.53, 2.36, -11.6, -7.2, -4.2], "bonds_at_the_saddle": "C–O 1.88 Å", "log10_prefactor": 13.5}, {"step": "CO* → CO(g)", "rev-vdW-DF2": [2.05, 2.05, -5.1, -1.4, 1.2], "r²SCAN+rVV10": [2.33, 2.33, -8.1, -3.9, -1.0], "optB88-vdW": [1.95, 1.95, -4.0, -0.5, 1.9], "RPBE": [1.52, 1.52, 0.5, 3.2, 5.1], "log10_prefactor": 16.6}, {"step": "SiCH3* + H* → CH4* + Si*", "times": "5", "note": "Its top isn't a converged saddle, but is held where a learned potential's was.", "rev-vdW-DF2": [0.86, 1.56, -0.6], "r²SCAN+rVV10": [1.07, 1.69, -4.8, -1.7, 0.4], "optB88-vdW": [0.79, 1.64, -4.3, 0.8], "RPBE": [0.78, 1.91, -7.1, -3.7, -1.2], "log10_prefactor": 13.1}, {"step": "CH3* + Si* → SiCH3*", "times": "3", "rev-vdW-DF2": [0.0, 1.18, 0.6, 2.8, 4.4], "r²SCAN+rVV10": [0.08, 1.37, -1.4, 1.2, 3.0], "optB88-vdW": [-0.1, 1.11, 4.9], "RPBE": [-0.36, 1.05, 1.9, 3.9, 5.3], "bonds_at_the_saddle": "C–Si 2.31 Å", "log10_prefactor": 13.2}, {"step": "CH4* → CH4(g)", "times": "5", "rev-vdW-DF2": [0.12, 0.12, 11.3, 11.3, 11.3], "r²SCAN+rVV10": [0.15, 0.15, 11.0, 11.0, 11.1], "optB88-vdW": [0.15, 0.15, 10.9, 11.0, 11.0], "RPBE": [-0.07, 0.0, 13.0, 13.0, 12.7], "log10_prefactor": 12.4}]}]}, "competing_reactions": {"fastest_steps_of_each_reactant_and_ligand": {"WOF4*": [{"step": "WOF4* → WOF3* + F*", "values": "as above"}, {"step": "WOF4* → WF4* + O*", "rev-vdW-DF2": [-0.96, 0.14, 11.0, 11.2, 11.4], "r²SCAN+rVV10": [-1.1, 0.08, 11.6, 11.7, 11.8], "optB88-vdW": [-0.94, 0.15, 10.8, 11.1, 11.3], "RPBE": [-0.91, 0.2, 10.4, 10.7, 11.0], "bonds_at_the_saddle": "W–O 2.47 Å", "log10_prefactor": 12.5}, {"step": "WOF4* + Si* → WOF3* + SiF*", "rev-vdW-DF2": [-1.07, 0.42, 8.6, 9.4, 9.9], "r²SCAN+rVV10": [-1.1, 0.5, 7.7, 8.7, 9.3], "optB88-vdW": [-1.06, 0.45, 8.3, 9.1, 9.7], "RPBE": [-1.31, 0.53, 7.4, 8.4, 9.1], "bonds_at_the_saddle": "W–F 1.99 Å, F–Si 2.22 Å", "log10_prefactor": 13.1}, {"step": "WOF4* → WOF4(g)", "rev-vdW-DF2": [2.87, 2.87, -12.5, -7.3, -3.7], "r²SCAN+rVV10": [-18.1, -12.0, -7.7], "optB88-vdW": [2.9, 2.9, -12.8, -7.6, -3.9], "RPBE": [1.44, 1.44, 2.7, 5.2, 7.0], "log10_prefactor": 17.9}]}, "the_precursor_alone": {"about": "One dose and purge of the precursor on the clean face at 400 °C, in rev-vdW-DF2's simulation.", "gases_given_off_less_taken_up_per_nm2": {"WOF4(g)": -49, "WF6(g)": 26, "WO2F2(g)": 18, "WF5(g)": 0.071}, "left_on_each_nm2": {"O*": 13, "F*": 0.09}, "doubt": "For its gases to leave at 400 °C, the model's crowding has to weaken their binding: WO2F2's by at least 1.2 eV. On a real face they may stay, or react in another way.", "one_of_its_routes": "WOF4(g) → 1/2 WF6(g) + 1/2 WO2F2(g)", "steps": [{"step": "WOF4(g) → WOF4*", "values": "as above"}, {"step": "WOF4* → WF4* + O*", "times": "1/2", "values": "as above"}, {"step": "WOF4* → WOF3* + F*", "times": "1/2", "values": "as above"}, {"step": "WOF3* → WOF2* + F*", "times": "1/2", "values": "as above"}, {"step": "WF4* + F* → WF5*", "times": "1/2", "rev-vdW-DF2": [0.54, 0.82, 2.9, 4.5, 5.5], "r²SCAN+rVV10": [0.55, 0.82, 2.9, 4.5, 5.5], "optB88-vdW": [0.55, 0.83, 2.9, 4.4, 5.5], "RPBE": [0.55, 0.9, 2.1, 3.8, 5.0], "bonds_at_the_saddle": "W–F 2.09 Å", "log10_prefactor": 11.7}, {"step": "WF5* + F* → WF6*", "times": "1/2", "rev-vdW-DF2": [1.99, 1.99, -7.1, -3.3, -0.6], "r²SCAN+rVV10": [2.14, 2.14, -8.7, -4.6, -1.7], "optB88-vdW": [1.86, 1.86, -5.7, -2.1, 0.4], "RPBE": [1.49, 1.49, -2.4, 0.1, 1.9], "bonds_at_the_saddle": "W–F 2.18 Å", "log10_prefactor": 14.2}, {"step": "WF6* → WF6(g)", "times": "1/2", "rev-vdW-DF2": [1.14, 1.14, 3.7, 5.6, 7.0], "r²SCAN+rVV10": [1.62, 1.62, -1.5, 1.4], "optB88-vdW": [1.32, 1.32, 1.8, 4.1, 5.7], "RPBE": [0.17, 0.17, 13.0, 13.1, 13.1], "log10_prefactor": 15.7}, {"step": "WOF2* + O* → WO2F2*", "times": "1/2", "rev-vdW-DF2": [0.53, 0.8, 4.1, 5.6, 6.6], "r²SCAN+rVV10": [0.55, 0.81, 4.0, 5.5, 6.5], "optB88-vdW": [0.56, 0.8, 4.1, 5.6, 6.6], "RPBE": [0.66, 0.78, 4.3, 5.8, 6.8], "bonds_at_the_saddle": "W–O 2.71 Å", "log10_prefactor": 12.6}, {"step": "WO2F2* → WO2F2(g)", "times": "1/2", "rev-vdW-DF2": [3.74, 3.74, -21.5, -14.7, -9.9], "r²SCAN+rVV10": [4.34, 4.34, -27.9, -20.0, -14.4], "optB88-vdW": [3.7, 3.7, -21.0, -14.3, -9.6], "RPBE": [2.24, 2.24, -5.5, -1.5], "log10_prefactor": 18.2}]}, "by_thermodynamics": {"about": "Each reactant's most favourable overall reaction by itself or with the film, whatever its rate, among the calculated solids and this network's gases, by rev-vdW-DF2's free energy at 300 °C.", "WOF4": "none", "SiH(CH3)3": {"reaction": "7/2 W(s) + SiH(CH3)3(g) → 1/2 WSi2(s) + 3 WC(s) + 5 H2(g)", "electronic energy, and free energy at 200, 300 and 400 °C with each gas at 1 bar, in eV": {"rev-vdW-DF2": [0.3, -2.46, -2.84, -3.24], "r²SCAN+rVV10": [0.85, -1.9, -2.29, -2.68], "optB88-vdW": [0.62, -2.13, -2.52, -2.91], "RPBE": [1.67, -1.08, -1.46, -1.86]}, "agreement": "The functionals agree on the sign at 300 °C, where they differ by up to 1.38 eV, or 61% of its mean size."}}, "decomposition_in_the_gas": {"method": "Single points in Gaussian bases in our DFT code, on PBE0-D3(BJ) structures, for the single steps that a search with the learned potential OrbMol-v2 found likeliest. Saddles have transition-state theory's rates, and bonds that break without one a ceiling, from rejoining at every collision. The rates are for 10 Pa of the vapour in 100 Pa of N2, and are forward ones alone, so less is lost where the products rejoin. Surfaces, chains and routes of several steps aren't counted, and can be far faster. Against 5 measured rates of silanes' and aluminium alkyls' eliminations at high pressure, the rates were off by a mean factor of 18.1 in ωB97M-V, 19.8 in PBE0-D3(BJ) and 86.0 in r²SCAN-D4. As free-energy barriers, in ωB97M-V, 8 differences between them of over 0.2 eV (0.68 on average) were 29% off, and 100% had the right sign. So ωB97M-V missed our pass mark (tenfold, with differences under 50% off and 85% right in sign). No transition metal's rate was checked, nor the slowing at low pressure. These rates aren't in the simulation.", "WOF4": {"fastest_at_400_°C": "WOF4 → WOF3 + F", "log10 of a ceiling on the calculated channels' forward rate per second at 200, 300 and 400 °C": {"ωB97M-V": [-39.7, -29.6, -22.5], "PBE0-D3(BJ)": [-39.5, -29.4, -22.4], "r²SCAN-D4": [-42.5, -31.9, -24.5], "ωB97M(2)": [-40.7, -30.4, -23.2], "CCSD(T)": [-40.8, -30.5, -23.3]}}, "SiH(CH3)3": {"fastest_at_400_°C": "SiH(CH3)3 → Si(CH3)2 + CH4", "log10 of the calculated channels' forward rate per second at 200, 300 and 400 °C": {"ωB97M-V": [-21.5, -15.3, -10.8], "PBE0-D3(BJ)": [-20.0, -14.0, -9.5], "r²SCAN-D4": [-19.3, -13.0, -8.4], "ωB97M(2)": [-22.0, -15.7, -11.0], "CCSD(T)": [-21.1, -14.9, -10.3]}}}}, "simulated_growth": {"about": "Simulated every 25 °C. Growth is the metal's atoms a nm² in the last cycle, and counts from 0.15. It's unlimited, as in chemical vapour deposition, if it's over 30 or if a dose of the precursor by itself still deposits over a quarter as much after 200 to 1,900 s of it, on the shared steps, which lack any traps or routes that this cycle's add. That deposit may then still be changing, by tenfold or more. What one reactant deposits otherwise is named at about that share, and etching is a net loss of the metal. Such rates assume an endless supply of gas. Self-limited growth needn't be saturated, since the cycle may clear the residues that stop a reactant by itself. A window is where growth is self-limited, the metal's share of the deposit is within 9 at.% of the film's, the precursor doesn't go on depositing with its residues, and no foreign solid is named. One is named only if it's favoured at the end of every dose (in unlimited growth, of the precursor's), among the elements and the incomplete set of compounds, nearly all binary, that were calculated. The face also has to hold over one atom a nm² of each of its foreign elements, even if only in whole ligands, so a solid may be favoured within a window too. Of several, the one that gains most for each of its atoms is named, though another may be more stable. Where the cycles swing, and no solid passes that test in all of them, one that passes it in over half of them is named. All four functionals put every checked deposition from a halide, a carbonyl or RuO4 too far uphill, by about half of its enthalpy's mean size, so a lack of growth, or etching, may be false even where they agree.", "doubt": "WO2F2 leaves as fast as its vapour pressure in the model allows at 200 to 250 °C in r²SCAN+rVV10; 175 to 200 °C in optB88-vdW. That rate is an upper bound, and the pressure can be several powers of ten off, so any etching, onset or end of growth there is unsure. Near or below the simulated amounts of O*, DFT's layers rebuild the face or react, so their saturation is unsure, and a real face may go on reacting.", "rev-vdW-DF2": {"outcomes": {"50 to 650 °C": "no growth of W, with solid C favoured"}, "°C": [100, 150, 200, 250, 300, 350, 400], "W in a cycle": [0, 0, 0, 0, 0, 0, 0], "W from the precursor alone": [0, 0.013, 0.026, 0, 0, 0, 0], "at_400_°C_where_the_cycles_give_no_growth": {"left_on_each_nm2": {"Si*": 12, "C2*": 6.2, "O*": 1.7, "SiCH3*": 0.24}, "most_limiting_step": "None was confirmed. Making WOF3* → WOF2* + F* ten times faster both ways raises the growth a few cycles later from 6.8e-07 to 9e-06, the most of 40 tried that pile up no residue, but that gain fades. Over the last 20 of 200 more cycles the mean growth is about 0 with that haste, and about 0 without. No other step was followed so long."}}, "r²SCAN+rVV10": {"outcomes": {"50 to 300 °C": "no growth of W, with solid C favoured", "325 to 425 °C": "no growth of W, with solid SiO2 favoured", "450 °C": "self-limited growth, with solid WC favoured", "475 to 650 °C": "no growth of W, with solid C favoured"}, "°C": [100, 150, 200, 250, 300, 350, 400], "W in a cycle": [0, 0.0097, 0, 0, 0, 0, 0], "W from the precursor alone": [0, 0, 0.024, 0.0093, 0, 0, 0], "where_the_layer_swings_from_cycle_to_cycle_so_that_the_last_ones'_mean_is_given": "450 °C", "at_400_°C_where_the_cycles_give_no_growth": {"left_on_each_nm2": {"O*": 13, "SiCH3*": 5.1, "Si*": 2.2, "SiF*": 0.5}}}, "optB88-vdW": {"outcomes": {"50 to 650 °C": "no growth of W, with solid C favoured"}, "°C": [100, 150, 200, 250, 300, 350, 400], "W in a cycle": [0, 0, 0, 0, 0, 0, 0], "W from the precursor alone": [0, 0.0091, 0.025, 0, 0, 0, 0], "at_400_°C_where_the_cycles_give_no_growth": {"left_on_each_nm2": {"C2*": 7.0, "Si*": 5.3, "SiCH3*": 3.6}}}, "RPBE": {"outcomes": {"50 to 650 °C": "no growth of W, with solid C favoured"}, "°C": [100, 150, 200, 250, 300, 350, 400], "W in a cycle": [0, 0, 0, 0, 0, 0, 0], "W from the precursor alone": [0, 0.025, 0.019, 0, 0, -0.017, -0.23], "at_400_°C_where_the_cycles_give_no_growth": {"left_on_each_nm2": {"C2*": 5.7, "Si*": 5.4, "SiCH3*": 3.2, "O*": 2.3}, "most_limiting_step": "None was confirmed. Making CH3* → CH3(g) ten times faster both ways raises the growth a few cycles later from 3.2e-07 to 2.4e-05, the most of 40 tried that pile up no residue, but that gain fades. Over the last 20 of 200 more cycles the mean growth is 9e-09 with that haste, and about 0 without. No other step was followed so long."}}, "rev-vdW-DF2, if every adsorbate crowds every other": {"50 to 150 °C": "no growth of W", "175 to 225 °C": "no growth of W, with solid C favoured", "250 °C": "no growth of W, with solid WC favoured", "275 to 600 °C": "no growth of W", "625 to 650 °C": "self-limited growth"}, "rev-vdW-DF2, if a metal atom can join or leave the film with one halogen, as at a kink": {"50 to 650 °C": "no growth of W, with solid C favoured"}}, "one_simulated_cycle": {"about": "Cycle 100 of rev-vdW-DF2's simulation at 400 °C, on each nm². Only the largest amounts are given.", "doses": [{"dose": "WOF4", "gases_given_off_less_taken_up": {"WOF4(g)": -0.066, "WOF3(g)": 0.066, "SiF2(g)": 0.013, "CO(g)": 0.01, "H2(g)": 0.0094}, "left_after_its_purge": {"Si*": 12, "C2*": 6.2, "O*": 1.7, "SiCH3*": 0.23, "SiF*": 0.19}}, {"dose": "SiH(CH3)3", "gases_given_off_less_taken_up": {"H2(g)": 0.12, "SiH(CH3)3(g)": -0.038, "CO(g)": 0.031, "SiF2(g)": 0.021, "CH4(g)": 0.02, "CH3(g)": 0.0066}, "left_after_its_purge": {"Si*": 12, "C2*": 6.2, "O*": 1.7, "SiCH3*": 0.24, "SiF*": 0.15}}], "atoms_still_piling_up_in_each_cycle": {"C": 0.04}}, "simulated_window_up_to_400_°C": {"rev-vdW-DF2": "none", "r²SCAN+rVV10": "none", "optB88-vdW": "none", "RPBE": "none", "agreement": "No functional has one.", "rev-vdW-DF2, if every adsorbate crowds every other": "none", "rev-vdW-DF2, if a metal atom can join or leave the film with one halogen, as at a kink": "none"}}